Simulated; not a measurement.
{"formula": "MnSbTe2I", "space_group": "C2/m", "property": "Mössbauer parameters", "of": {"nucleus": "121Sb"}, "method": {"name": "r²SCAN+rVV10", "program": "dft", "known_error": "In our tests its isomer shifts missed 16 measured ones by 0.5 mm/s on average, and its quadrupole couplings missed 83 measured ones of various elements, three of them Sb's, by 10% in the median."}, "notes": ["The parameters are for atoms at rest. Velocities are for the γ ray of 37.13 keV. The coupling is eQVzz, for the ground level's tabulated quadrupole moment Q of −543 mb (Stone, IAEA, INDC(NDS)-0833, 2021).", "The hyperfine field rests on the calculated magnetic order, leaves out its orbital and dipolar parts, and isn't given as a value. At Sb in Pd₂MnSb it was 15% too large (Phys. Rev. C 13, OSTI 7362589).", "The isomer shift is against InSb, from the density at the nucleus by a straight line that is fitted to the measured shifts of 16 sites. In our tests that line put InSb itself at +0.47 mm/s, and not at zero. How well it ranks similar crystals hasn't been tested.", "Spin–orbit coupling is left out, which can move the gradients at and beside Sb, Te and I. In our tests it moved some heavy elements' by next to nothing, and Bi's in Bi₂Se₃ by over half.", "The gradients are those of the magnetic state, whose order, uneven filling of the orbitals or slight distortion can give a site a gradient or an asymmetry that the structure's symmetry forbids.", "The remaining notes are on the crystal's structure and ground state.", "Without a U, the gap in r²SCAN+rVV10 of a compound with moments on an open d shell can be several times too narrow.", "With spin–orbit coupling a gap in r²SCAN+rVV10 is usually too narrow, so it needn't be nearer the real one than the gap without.", "r²SCAN+rVV10 can choose the wrong magnetic order, or give one to a crystal that really has none."], "caution": "The crystal's structure or ground state is in some doubt; see the notes after the results.", "values": {"sites": {"Sb": {"isomer_shift_mm_per_s": -5.33, "quadrupole_coupling_mm_per_s": 5.99, "Vzz_1e21_V_per_m2": -13.7, "asymmetry": 0.1, "Vzz_axis": "at 24° to its shortest bond (to Te)", "contact_hyperfine_field_T": null}}}, "structure": {"cell": {"a": 13.977, "b": 4.22, "c": 10.673, "beta": 89.51}, "sites": [["Mn", "2a", 0, 0, 0], ["Mn", "2c", 0, 0, 0.5], ["Sb", "4i", 0.2877, 0, 0.187], ["Te", "4i", 0.0735, 0, 0.7538], ["Te", "4i", 0.3633, 0, 0.9404], ["I", "4i", 0.3692, 0, 0.5726]], "relaxed_in": "r²SCAN+rVV10", "starting_structure": "a calculated one, made by putting other elements into a structure from the Materials Project or the Crystallography Open Database and relaxing it with the learned potential PET-OMat"}, "ground_state": {"method": "r²SCAN+rVV10", "program": "dft", "energy_above_hull_meV_per_atom": 10, "magnetic_order": "antiferromagnetic"}, "notes_on_the_results": {"notes": ["At Sb the calculation gives a contact hyperfine field of size 6.9 T.", "By Löwdin's projections, Sb's valence shell holds 1.90 s and 2.74 p electrons, of which the p orbital along the axis of Vzz holds 0.98 electrons, and the two across it 0.88 each on average. These counts move charge from anions to cations, so they compare only between sites with like neighbours, and to about 0.03 electron. In our tests an imbalance of under 0.2 electron followed the gradient poorly. In a few test crystals an s electron was worth about −19 mm/s of shift, and a p electron +1.", "The remaining notes are on the crystal's structure and ground state.", "The ground state's band edges weren't searched for again with spin–orbit coupling, so its gap with that may be too wide."]}, "run_times": {"this_property": ["r²SCAN+rVV10 single point with electric field gradients (20 atoms, 72 k-points, spin-polarised): 31 s on 16 vCPUs (AMD EPYC).", "r²SCAN+rVV10 single point (20 atoms, 72 k-points, spin-polarised): 55 s on 16 vCPUs (AMD EPYC).", "Together these used 23 vCPU-minutes."]}}